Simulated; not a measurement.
{"formula": "Zr3Fe8Al", "space_group": "R3m", "property": "relaxed structure and formation energy", "method": {"name": "r²SCAN", "program": "dft", "known_error": "On magnetic metals in our tests, it missed measured formation enthalpies by 0.08 eV per atom and volumes by 2% on average. Its competing phases and elements may have used any of our builds. Put on one zero, their energies agreed within 0.13 meV per atom in nine of ten, but about one magnetic run in fifty ended in another state."}, "notes": ["A learned potential took the relaxation's first steps, and DFT finished it. No distortion of lower symmetry was looked for, except any that an order of spins or orbitals brings, so the crystal may be unstable against one.", "The hull is built from a list of measured and predicted phases of these elements, in the same method. Most of those were relaxed by a learned potential and then loosely by DFT, which in a few left the potential's cell as it was.", "In our tests the cohesive energies of 22 transition metals missed by 0.4 eV per atom on average, and a compound carries its elements' errors in proportion.", "The states at the Fermi level are averaged over about 0.1 eV.", "A label such as Zr1 counts that element's sites, in the structure's order.", "The formation energy is relative to ω-Zr (lower in r²SCAN than its usual form), ferromagnetic bcc Fe and fcc Al.", "The relaxed crystal is itself among the listed phases, one from the Materials Project.", "r²SCAN puts the magnetic metals Cr, Fe and Co too low in energy beside many of their compounds, so one that has been made can seem unstable, most of all where that element is among its competing phases. In our tests, the formation energies of CoSb, Co₂P, Zr₂Co, HfCo₂, FeGe, FeSi and Cr₃Si lay about 0.1 to 0.2 eV per atom above measured ones, but those of Pt's alloys with Cr or Fe (CrPt₃, FePt, FePt₃ and Fe₃Pt) lay about as far below.", "r²SCAN can give a metal moments that are too large, or that the real one lacks, and can choose the wrong order."], "values": {"formation_energy_eV_per_atom": -0.199, "energy_above_hull_meV_per_atom": 13, "cohesive_energy_eV_per_atom": 5.03, "band_gap_eV": 0.0, "states_at_fermi_level_per_eV_per_atom": 0.47, "unenhanced_sommerfeld_coefficient_mJ_per_K2_per_mol_of_atoms": 1.11, "density_g_per_cm3": 7.23, "volume_Å3_per_atom": 14.31, "magnetic_order": "ferrimagnetic", "kind_of_order_is_decided_in_this_method": true, "net_moment_μB_per_formula_unit": 14.93, "dimensions_of_bonding": 3, "is_polar": true, "nearest_neighbours_Å": {"Fe–Fe": 2.44, "Zr–Fe": 2.83, "Fe–Al": 2.85}, "neighbours": {"Zr1": "12 Fe (3 at 2.83, 3 at 2.90 and 6 at 2.92 Å), 3 Al at 3.00 Å and 1 Zr at 3.10 Å", "Zr2": "12 Fe (3 at 2.90 and 9 at 2.92 Å) and 4 Zr (3 at 3.06 and 1 at 3.10 Å)", "Zr3": "12 Fe (6 at 2.87, 3 at 2.92 and 3 at 3.01 Å), 1 Al at 2.98 Å and 3 Zr at 3.06 Å", "Fe1": "6 Fe (3 at 2.44 and 3 at 2.47 Å), 3 Zr at 2.90 Å and 3 Al at 2.90 Å [icosahedron]", "Fe2": "6 Fe (3 at 2.49 and 3 at 2.50 Å) and 6 Zr (3 at 2.90 and 3 at 2.92 Å) [icosahedron]", "Fe3": "6 Fe (3 at 2.47, 2 at 2.48 and 1 at 2.49 Å), 1 Al at 2.85 Å and 5 Zr (4 at 2.92 and 1 at 3.01 Å) [icosahedron]", "Fe4": "6 Fe at 2.44 to 2.50 Å, 4 Zr (1 at 2.83, 2 at 2.87 and 1 at 2.92 Å) and 2 Al at 2.91 Å [icosahedron]", "Al": "12 Fe (3 at 2.85, 3 at 2.90 and 6 at 2.91 Å) and 4 Zr (1 at 2.98 and 3 at 3.00 Å)"}, "lowest_mixture_of_other_formulas": [{"formula": "ZrFe2", "space_group": "Fd-3m", "share_of_atoms": 0.5, "formation_energy_eV_per_atom": -0.199, "structure_is_from": "the Materials Project"}, {"formula": "Fe5Al", "space_group": "C2/m", "share_of_atoms": 0.25, "formation_energy_eV_per_atom": -0.138, "structure_is_by_analogy": true}, {"formula": "Zr2Fe3Al", "space_group": "P6_3/mmc", "share_of_atoms": 0.25, "formation_energy_eV_per_atom": -0.31, "structure_is_from": "the Materials Project"}], "energy_above_that_mixture_meV_per_atom": 13}, "structure": {"cell": {"a": 4.952, "c": 24.259}, "sites": [["Zr", "3a", 0, 0, 0], ["Zr", "3a", 0, 0, 0.1276], ["Zr", "3a", 0, 0, 0.5064], ["Fe", "3a", 0, 0, 0.3146], ["Fe", "3a", 0, 0, 0.8149], ["Fe", "9b", 0.1672, 0.8328, 0.3973], ["Fe", "9b", 0.1673, 0.8327, 0.8994], ["Al", "3a", 0, 0, 0.6291]], "relaxed_in": "r²SCAN", "before_relaxation": {"source": "a calculated one from the Materials Project", "space_group": "R3m", "cell": {"a": 4.948, "c": 24.245}, "sites": [["Zr", "3a", 0, 0, 0], ["Zr", "3a", 0, 0, 0.1278], ["Zr", "3a", 0, 0, 0.5065], ["Fe", "3a", 0, 0, 0.3147], ["Fe", "3a", 0, 0, 0.815], ["Fe", "9b", 0.1672, 0.8328, 0.3974], ["Fe", "9b", 0.1674, 0.8326, 0.8994], ["Al", "3a", 0, 0, 0.629]]}}, "notes_on_the_results": {"notes": ["Learned potentials relaxed some other structures of this formula and put them higher, and DFT didn't calculate them, so one may still be lower. The nearest is in space group P3m1, and is estimated to lie about 20 meV per atom higher."]}, "run_times": {"relaxation_and_ground_state": ["r²SCAN single point, 6 runs (12 atoms, spin-polarised): from 23 s (64 k-points) to 8.2 min (256 k-points, light settings) on 4 vCPUs, summing to 21 min.", "r²SCAN single point, 3 runs (spin-polarised, light settings): from 3.0 min (24 atoms, 128 k-points) to 4.4 min (12 atoms, 256 k-points) on 16 vCPUs (AMD EPYC), summing to 10 min.", "r²SCAN single point (24 atoms, 128 k-points, spin-polarised, light settings): 69 s on one H100 GPU.", "r²SCAN relaxation, 4 runs (spin-polarised, 6 steps): from 43 s (12 atoms, 256 k-points) to 95 s (24 atoms, 128 k-points) on 4 vCPUs, summing to 4.7 min.", "r²SCAN single point, 19 runs: from 14 s (12 atoms, 256 k-points, light settings) to 93 s (12 atoms, 500 k-points, spin-polarised) on 4 vCPUs, summing to 13 min.", "r²SCAN single point, 4 runs (24 atoms, 128 k-points, spin-polarised, light settings): 13 to 81 s each on 16 vCPUs (AMD EPYC), summing to 2.5 min.", "r²SCAN single point, with its SCF unconverged, 3 runs (spin-polarised, light settings): from 5.9 min (24 atoms, 128 k-points) to 12 min (12 atoms, 256 k-points) on 4 vCPUs (Intel Xeon 6975P-C), summing to 24 min.", "r²SCAN single point with band energies (12 atoms, 512 k-points, bands at 150 k-points, spin-polarised): 93 s on 4 vCPUs (Intel Xeon 6975P-C).", "Together these used 7.8 vCPU-hours and 69 s of an H100."]}}